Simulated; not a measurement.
{"formula": "NiPdF2", "space_group": "R-3m", "property": "magnetocrystalline anisotropy and orbital moments", "method": {"name": "r²SCAN with spin–orbit coupling, by second variation with a local stand-in for r²SCAN's exchange–correlation kernel in the spins' response", "program": "dft", "known_error": "On 20 ferromagnetic metals in our tests, given their measured structures and orders, it had the measured easy direction for 15 and the anisotropy constant within a factor of two for 10, but another order can reverse its sign."}, "notes": ["These values belong to the calculated collinear order, which may well not be the real one, and another order would have others.", "The finest k-mesh has 3,200 points, with 72 empty bands and a smearing of 0.1 eV.", "The remaining notes are on the crystal's structure and ground state.", "r²SCAN+U+rVV10 can choose the wrong magnetic order, or give one to a crystal that really has none."], "caution": "The crystal's structure or ground state is in some doubt; see the notes after the results.", "structure": {"cell": {"a": 2.869, "c": 23.519}, "sites": [["Ni", "3a", 0, 0, 0], ["Pd", "3b", 0, 0, 0.5], ["F", "6c", 0, 0, 0.3793]], "relaxed_in": "r²SCAN+U+rVV10 (U = 2.4 eV on Ni)", "starting_structure": "a calculated one from the Alexandria database"}, "values": {"anisotropy_constant_MJ_per_m3": null}, "ground_state": {"method": "r²SCAN+U+rVV10", "program": "dft", "energy_above_hull_meV_per_atom": 533, "magnetic_order": "antiferromagnetic", "kind_of_order_is_decided_in_this_method": false}, "notes_on_the_results": {"notes": ["None of the figures below is given as a value, since it is an oxide or a halide that comes out as a metal, which is often false and then spoils the anisotropy.", "Spin–orbit coupling is added to the collinear state by second variation. In r²SCAN the spin moments within atomic spheres are Ni ±1.67, Pd ±0.26, F ±0.12 μB. This calculation leaves out the U, so its moments and gap differ from the ground state's.", "The spins come out lying in the plane at right angles to c. Along c they cost 0.378 meV per magnetic atom more, so K = −1.08 MJ/m³, to within about 0.13 from the k-points and their smearing.", "Orbital moments within atomic spheres, in second variation, with the spins along c and then along a, and positive where parallel to the atom's spin: Ni 0.078 and 0.079; Pd 0.046 and 0.094 μB.", "In the calculated order, spins are parallel out to 7.59 Å, and opposed in all of the Ni–Ni pairs at 8.01 Å and in all at 8.51 Å. The real crystal's pattern can be another.", "The remaining notes are on the crystal's structure and ground state.", "The crystal's strongest bonds, judged by their lengths, formed layers before its relaxation, and now form a three-dimensional network.", "The magnetic order is undecided, since the lowest states are too close to rank with confidence.", "The crystal comes out as a metal with its U, which suits insulators: a U favours moments, and an order of charges or orbitals that would open a gap can be missed."]}, "run_times": {"this_property": ["r²SCAN single point with force-theorem magnetic anisotropy (8 atoms, 400 k-points, spin-polarised): 1.8 min on 4 vCPUs (AMD EPYC).", "r²SCAN single point with force-theorem magnetic anisotropy (8 atoms, 400 k-points, 3,200-point k-mesh for the non-self-consistent bands, spin-polarised): 90 s on 16 vCPUs (AMD EPYC).", "pymatgen, Ewald sums of magnetic dipoles: 1 s on 4 vCPUs (AMD EPYC).", "Together these used 31 vCPU-minutes."]}}